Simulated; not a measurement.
{"formula": "KInMo2O8", "space_group": "Pnma", "property": "band gap", "method": {"name": "HSE06, without phonons or spin–orbit coupling, but for the values that name the coupling", "program": "dft"}, "notes": ["Coordinates of k are in the reciprocal axes of the conventional cell."], "structure": {"cell": {"a": 14.821, "b": 5.878, "c": 8.781}, "sites": [["K", "4c", 0.1262, 0.25, 0.0503], ["In", "4c", 0.3937, 0.25, 0.1961], ["Mo", "4c", 0.2171, 0.25, 0.4977], ["Mo", "4c", 0.4609, 0.25, 0.7844], ["O", "4c", 0.14, 0.25, 0.3528], ["O", "4c", 0.3262, 0.25, 0.4095], ["O", "4c", 0.3516, 0.25, 0.7201], ["O", "4c", 0.4652, 0.25, 0.985], ["O", "8d", 0.0188, 0.0069, 0.7922], ["O", "8d", 0.198, 0.503, 0.6057]], "relaxed_in": "r²SCAN", "starting_structure": "a measured one from the Crystallography Open Database"}, "values": {"band_gap_eV": 5.3, "gap_type": "indirect, but nearly direct", "valence_top_at": "Γ", "conduction_bottom_at": "zone-boundary point k = (0, 0.5, 0.5)", "least_direct_gap_eV": 5.32, "least_direct_gap_at": "zone-boundary point k = (0, 0.5, 0)", "band_gap_with_spin_orbit_eV": 5.3}, "ground_state": {"method": "r²SCAN", "program": "dft", "energy_above_hull_meV_per_atom": 0, "band_gap_eV": 4.24, "magnetic_order": "none"}, "notes_on_the_results": {"notes": ["Spin–orbit coupling doesn't change the gap in r²SCAN on this structure, and so is taken not to change HSE06's."], "on_the_method": {"known_error": "In our tests on 35 oxides of early transition metals to which it gave over 4 eV, HSE06's gap was always wider than the measured one, mostly an edge of absorption, by 1.0 eV on average."}}, "run_times": {"this_property": ["HSE06 single point with band energies (48 atoms, 8 k-points, bands at 4 k-points): 29 s on 32 vCPUs (AMD EPYC).", "r²SCAN+SOC single point with band energies (48 atoms, 12 k-points, with a search for the band edges over many further k-points): 41 s on 16 vCPUs (AMD EPYC).", "Together these used 26 vCPU-minutes.", "Of these, the runs added for a study of the band edges with spin–orbit coupling (methods run: r²SCAN+SOC) used 11 vCPU-minutes.", "A calculation may also rest on runs that weren't added for it."]}}